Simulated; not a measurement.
{"formula": "PrRuO3", "space_group": "Pnma", "property": "band gap and magnetic moments under pressure", "method": {"name": "r²SCAN, from cells of slightly less and more volume with the shape and atoms relaxed, at 0 K", "program": "our DFT code", "known_error": "In our tests of r²SCAN on nine mostly stiff crystals without moments, the gap's dE/d ln V was on average 1.0 eV from the measured one and its dE/dP 7 meV per GPa, though a soft crystal's error per GPa can be many times that, and those tests say nothing of a magnet's slopes; none of those tests used our PAW files with 4f in the core."}, "notes": ["With 4f held in the core, the band edges are those of the other electrons, and the real crystal may have a 4f level between them.", "The remaining notes are on the crystal's structure and ground state.", "Pr is calculated as trivalent, with its 4f electrons held in the core, so their moment and levels are left out. Its PAW file is pslibrary's, regenerated with an added f projector that was set by agreement with VASP.", "Pr's filled 4f level can really lie above the anions' bands, and narrow the gap greatly.", "r²SCAN can choose the wrong magnetic order, or give one to a crystal that really has none."], "caution": "The crystal's structure or ground state is in some doubt; see the notes after the results.", "structure": {"cell": {"a": 6.017, "b": 7.743, "c": 5.332}, "sites": [["Pr", "4c", 0.0731, 0.25, 0.4723], ["Ru", "4a", 0, 0, 0], ["O", "4c", 0.4589, 0.25, 0.6011], ["O", "8d", 0.1953, 0.5472, 0.688]], "relaxed_in": "r²SCAN", "starting_structure": "a calculated one from the Materials Project"}, "values": {"gap_slope_with_pressure_meV_per_GPa": -9.7, "gap_slope_with_log_volume_eV": 1.9, "least_direct_gap_slope_with_log_volume_eV": 1.76, "log_moment_slope_with_log_volume": 0.68, "hydrostatic_bulk_modulus_GPa": 195}, "ground_state": {"method": "r²SCAN", "program": "our DFT code", "energy_above_hull_meV_per_atom": 49, "band_gap_eV": 0.24, "magnetic_order_without_4f_moments": "antiferromagnetic"}, "notes_on_the_results": {"notes": ["With 1% less and more volume (steps of 0.01 in ln V), and the shape and atoms relaxed, in the same magnetic order, the pressure changes by +1.99 and −1.91 GPa, which is a bulk modulus of 195 GPa. Each 1% of volume changes a by 0.15%, b by 0.30% and c by 0.54%.", "The r²SCAN gap changes by −19 meV when squeezed and by +19 meV when stretched, so dE/d ln V is 1.90 eV and dE/dP is −9.7 meV per GPa.", "The least direct gap changes by −18 meV when squeezed and by +18 meV when stretched, so its dE/d ln V is 1.76 eV and its dE/dP is −9.1 meV per GPa.", "The integral of the spin density's size, which is 0.19 μB per atom, changes by −0.69% when squeezed and by +0.67% when stretched, so d ln m/d ln V is 0.68.", "The remaining notes are on the crystal's structure and ground state.", "Against the structure on which the magnetic orders were first compared, the lowest one's relaxation shifts atoms by up to 0.06 Å.", "Without a U, the gap in r²SCAN of a compound with moments on an open d shell can be several times too narrow.", "The ground state leaves out spin–orbit coupling, which is strong on Ru, and can change or remove the moments, and with them the order and any gap."]}, "run_times": {"this_property": ["Our DFT code, r²SCAN relaxation in a fixed cell, 6 runs (20 atoms, 160 k-points, spin-polarised): from 22 s (1 step) to 53 s (4 steps) on 16 vCPUs (AMD EPYC), summing to 3.8 min.", "Our DFT code, r²SCAN single point with band energies, 3 runs (20 atoms, 160 k-points, spin-polarised): from 30 s to 37 s (both of those: bands at 156 k-points) on 16 vCPUs (AMD EPYC), summing to 97 s.", "Together these used 86 vCPU-minutes."]}}